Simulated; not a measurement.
{"formula": "NiI2", "space_group": "R-3m", "property": "the electronic permittivity and Born charges in a chosen functional, on the same structure", "method": {"name": "the electrons' response, starting from the crystal as relaxed in r²SCAN+U+rVV10 (U = 2.4 eV on Ni)", "program": "our DFT code", "settings": {"functional": "pbesol"}, "run_in": "PBEsol", "as_run": ["Our DFT code calculated the response to a field by perturbation theory in PBEsol, on the structure from r²SCAN+U+rVV10, in its magnetic order."], "by_quantity": ["birefringence: PBEsol, on the structure from r²SCAN+U+rVV10, of the electrons alone, at long wavelengths; in size", "electronic permittivity: PBEsol, on the structure from r²SCAN+U+rVV10", "refractive index: PBEsol, on the structure from r²SCAN+U+rVV10, of the electrons alone, at long wavelengths"], "in_general": "Perturbation theory in the chosen functional, with no U, gives the electrons' response to a uniform field, with local fields and exchange and correlation. The structure and magnetic order stay the ground state's, so a difference between functionals is the electrons' alone. Against about 20 crystals' measurements, the mean permittivity in PBEsol was typically 10% high, in r²SCAN 4% high and in HSE06 2% off, more at narrow gaps. Our DFT code, or in a repeat VASP, gives the permittivity and the Born charges, and our own scripts impose the crystal's symmetry and the charges' sum rule, and take square roots for the indices."}, "values": {"electronic_permittivity_in_PBEsol": 11.58, "refractive_index_in_PBEsol": 3.404, "birefringence_in_PBEsol": 0.163}, "structure": {"cell": {"a": 3.948, "c": 19.915}, "sites": [["Ni", "3a", 0, 0, 0], ["I", "6c", 0, 0, 0.2555]], "relaxed_in": "r²SCAN+U+rVV10 (U = 2.4 eV on Ni)", "starting_structure": "a calculated one from the Materials Project"}, "notes_on_the_results": {"notes": ["Our DFT code calculated the response to a field by perturbation theory in PBEsol, on the structure from r²SCAN+U+rVV10, in its magnetic order.", "Electronic permittivity ε∞, with the ions held: 11.95 in the plane of a and b and 10.85 along c, with a mean of 11.58. Well below the gap and above the vibrations, the mean gives a refractive index of 3.404, and the birefringence is 0.163, with the lower index for a field along c.", "Born charges in e, as means over directions: Ni +1.34 (principal values +0.68, +1.67 and +1.67), I −0.67 (principal values −0.83, −0.83 and −0.34)."]}, "run_times": {"this_calculation": ["Our DFT code, PBEsol single point (6 atoms, 100 k-points, spin-polarised): 7 s on 4 vCPUs (AMD EPYC).", "Our DFT code, PBEsol DFPT permittivity and Born charges with their ground state (6 atoms, 100 k-points, 1,600-point k-mesh for the field's response in a reduced basis, spin-polarised): 7.0 min on 32 vCPUs (AMD EPYC).", "Together these used 3.7 vCPU-hours."]}}